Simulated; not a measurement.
{"formula": "Ba3MnNb2O9", "space_group": "P-3m1", "property": "band gap", "method": {"name": "HSE06, without phonons or spin–orbit coupling", "program": "dft", "known_error": "In our tests on 44 magnetic insulators of 3d metals, HSE06 missed the measured gap, mostly an edge of absorption, by 0.7 eV on average, and was usually too wide."}, "notes": ["Whether the gap is direct is judged in the zone of the magnetic cell, which is twice as large as the crystal's primitive cell and folds its bands.", "Excitations within a partly filled d shell can absorb light far below this gap.", "The remaining notes are on the crystal's structure and ground state.", "r²SCAN+U can choose the wrong magnetic order, or give one to a crystal that really has none."], "values": {"band_gap_eV": 2.85, "gap_type": "indirect", "least_direct_gap_eV": 3.05, "sizes_of_the_largest_moments_within_atomic_spheres_μB": {"Mn": 4.24}}, "measured": ["Measured: ordered moment 4.91 μB (for Mn, 1.5 K, neutron powder diffraction)."], "structure": {"cell": {"a": 5.831, "c": 7.169}, "sites": [["Ba", "1a", 0, 0, 0], ["Ba", "2d", "1/3", "2/3", 0.3338], ["Mn", "1b", 0, 0, 0.5], ["Nb", "2d", "1/3", "2/3", 0.8252], ["O", "3e", 0.5, 0, 0], ["O", "6i", 0.1739, 0.8261, 0.6791]], "relaxed_in": "r²SCAN+U (U = 1.7 eV on Mn)", "starting_structure": "a measured one from the Crystallography Open Database"}, "ground_state": {"method": "r²SCAN+U", "program": "dft", "energy_above_hull_meV_per_atom": 0, "band_gap_eV": 1.93, "magnetic_order": "antiferromagnetic"}, "run_times": {"this_property": ["HSE06 single point with band energies (30 atoms, 24 k-points, bands at 6 k-points, spin-polarised): 7.7 min on 16 vCPUs (AMD EPYC)."]}}